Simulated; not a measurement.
{"formula": "HfCr2", "space_group": "Fd-3m", "property": "Raman spectrum", "method": {"name": "harmonic modes at Γ, from force constants by displacements in r²SCAN", "program": "The DFT code, with our own scripts for the modes and their symmetries", "known_error": "In our tests on 8 metals, half of 23 measured Raman lines were met within 2.1%, but three were 13 to 15% off."}, "notes": ["The lines' areas aren't calculated.", "The magnetic order has less symmetry than the atoms, and the modes are averaged over its domains, so any splitting that it causes is left out.", "Scattering by magnons is left out.", "The k-points can move a metal's low modes far: in our tests a denser mesh raised one by half in one metal, and made a large imaginary one real in another.", "The values leave out spin–orbit coupling.", "The remaining notes are on the crystal's structure and ground state.", "r²SCAN puts the magnetic metals Cr, Fe and Co too low in energy beside many of their compounds, so one that has been made can seem unstable, most of all where that element is among its competing phases.", "r²SCAN can give a metal moments that are too large, or that the real one lacks, and can choose the wrong order."], "caution": "Some of these results are doubtful; see the notes after them.", "values": {"lines_allowed_by_symmetry": 1, "strongest_line_cm-1": 138, "strongest_line_percent_of_area": null, "strongest_line_efficiency_1e-9_per_cm_per_sr": null, "total_efficiency_1e-9_per_cm_per_sr": null, "lines": [{"frequency_cm-1": 138, "symmetry": "T2g", "kinetic_energy_and_motion": "Hf 100%"}], "optical_modes_by_where_symmetry_allows_them": {"Raman": "T2g", "infrared": "2T1u", "neither Raman nor infrared": "A2u + Eu + T2u"}}, "structure": {"origin_choice": 2, "cell": {"a": 7.223}, "sites": [["Hf", "8a", 0.125, 0.125, 0.125], ["Cr", "16d", 0.5, 0.5, 0.5]], "relaxed_in": "r²SCAN", "starting_structure": "a calculated one from the Materials Project"}, "ground_state": {"method": "r²SCAN", "program": "dft", "energy_above_hull_meV_per_atom": 85, "magnetic_order": "antiferromagnetic"}, "notes_on_the_results": {"notes": ["In r²SCAN the crystal has no gap, so any laser would be in resonance.", "A separate calculation of its harmonic spectrum, by frozen waves, found no imaginary mode at its own wavevectors.", "The remaining notes are on the crystal's structure and ground state.", "In its magnetic order, a distortion strains the crystal by up to 2.7% and shifts atoms by up to 0.03 Å, which is averaged out in the structure that is given."]}, "run_times": {"this_property": ["r²SCAN finite-difference Γ-point phonons with their ground state (12 atoms, 490 k-points, spin-polarised): 21 min on 16 vCPUs (AMD EPYC)."]}}